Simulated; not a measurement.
{"formula": "Tl3Nd2DyTe6", "space_group": "C2/m", "property": "band gap", "method": {"name": "HSE06, without phonons or spin–orbit coupling, but for the values that name the coupling", "program": "our DFT code", "known_error": "In our tests on six semiconductors with 4f electrons in the core, HSE06's gap was narrower than the measured one, mostly an edge of absorption, by 0.35 eV on average and by up to 0.6."}, "notes": ["Real 4f levels can lie within the gap, and absorb light below it.", "Coordinates of k are in the reciprocal axes of the conventional cell.", "The remaining notes are on the crystal's structure and ground state.", "Nd and Dy are calculated as trivalent, with their 4f electrons held in the core, so those moments and levels are left out. Their PAW files are pslibrary's, regenerated with an added f projector that was set by agreement with VASP.", "The ground state's values with spin–orbit coupling are our DFT code's without it, plus the changes that VASP finds in r²SCAN, since our DFT code can't add it with our PAW files that hold 4f electrons in the core."], "caution": "The crystal's structure or ground state is in some doubt; see the notes after the results.", "values": {"band_gap_eV": 0.93, "gap_type": "indirect", "valence_top_at": "zone-boundary point k = (0, 0, 0.5)", "conduction_bottom_at": "zone-boundary point k = (0.5, 0.5, −0.5)", "least_direct_gap_eV": 1.73, "least_direct_gap_at": "zone-boundary point k = (0, 0, 0.5)", "band_gap_with_spin_orbit_eV": 0.82, "least_direct_gap_with_spin_orbit_eV": 1.53}, "structure": {"cell": {"a": 7.772, "b": 13.459, "c": 8.483, "beta": 107.78}, "sites": [["Tl", "2a", 0, 0, 0], ["Tl", "4g", 0, 0.3306, 0], ["Nd", "4h", 0, 0.1662, 0.5], ["Dy", "2d", 0, 0.5, 0.5], ["Te", "4i", 0.2489, 0, 0.7224], ["Te", "8j", 0.2359, 0.3373, 0.7198]], "relaxed_in": "r²SCAN+rVV10", "starting_structure": "a calculated one from the Alexandria database"}, "ground_state": {"method": "r²SCAN+rVV10", "program": "our DFT code", "energy_above_hull_meV_per_atom": 2, "band_gap_eV": 0.71, "band_gap_with_spin_orbit_eV": 0.59, "magnetic_order_without_4f_moments": "none"}, "notes_on_the_results": {"notes": ["The gap with spin–orbit coupling is HSE06's, less the 0.11 eV that the coupling takes from the gap in VASP's r²SCAN on this structure. That is only an estimate, and may be too wide, since VASP's band edges weren't searched for. The least direct gap with it is estimated in the same way. The coupling can't be added in our DFT code, since our PAW files with 4f electrons in the core are only scalar-relativistic.", "The remaining notes are on the crystal's structure and ground state.", "The ground state's band edges weren't searched for again with spin–orbit coupling, so its gap with that may be too wide."]}, "run_times": {"this_property": ["Our DFT code, HSE06 single point with band energies (12 atoms, 36 k-points, bands at 4 k-points): 2.1 min on 32 vCPUs (Intel Xeon)."]}}